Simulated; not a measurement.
{"reaction": "[B(OEt)3]2 → 2 B(OEt)3", "what": "Splitting the dimer of triethoxyborane (TEB), in the gas", "ligands": {"OEt": "ethoxo"}, "about": "Each species is calculated as one uncharged molecule in vacuum, in its lowest form found, whatever its form in a real solid, liquid or vapour. Molecules are chosen to fill series, and some have never been made.", "series": ["Splitting the dimer of M(OEt)3, in the gas", "Splitting the dimer of BZ3, in the gas"], "method": {"program": "The DFT code, in Gaussian basis sets, with all electrons and scalar relativity (X2C).", "structures": "Shapes, conformers and spins were searched with the learned potential OrbMol-v2. The lowest few of each spin were then relaxed in PBE0-D3(BJ), which also gave the harmonic vibrations. That used x2c-TZVPPall on C and H, and the energies' basis on other atoms.", "energies": "Single points on those structures, each with a search for lower electronic states, in x2c-TZVPPall (quadruple zeta from K on) with added diffuse functions, and with no counterpoise correction. Open shells are unrestricted, and so is a singlet where that lowers it. Each species has the spin that is lowest in ωB97M-V, which is the main method. ωB97M(2) is a double hybrid.", "thermal_terms": "An ideal gas at 1 bar, of rigid rotors with PBE0-D3(BJ)'s unscaled harmonic vibrations. The entropy of modes under about 100 cm⁻¹ is damped by Grimme's formula. Only one conformer counts, so entropies and free energies of floppy molecules are rough. All the methods share these terms, and the spin–orbit shift.", "charges_and_bond_orders": "Intrinsic charges and spin populations come from the DFT code's own form of intrinsic atomic orbitals, and bond orders are Wiberg–Mayer indices in similar orbitals.", "spin_orbit_coupling": "Only degenerate radicals' first-order lowering is counted, from their PBE0 orbitals, or for a free atom from the DFT code's built-in PBE atom."}, "check_against_measurements": "This reaction counts as unchecked, as the check had too few cases like it. On 20 measured enthalpies of splitting dimers (halides of Li, Na, K, Al, Ga, In, Sn and Fe, and Al2Me6), ωB97M-V is off by a mean of 5 kJ/mol (3.1%), and passes the marks that were set beforehand.", "check_of_the_search": "Of 139 random reactions that were searched again, with 2.5 times the effort and other random starts, 0 of 263 species and 2 of 32 saddles came out over 4 kJ/mol lower. The largest fall in a barrier was 41 kJ/mol (13%). The reaction enthalpies moved by a mean of 0.1 kJ/mol (0.04%). That leaves out 1 whose repeat hadn't ended.", "products_less_reactants": {"enthalpy_at_298_K_kJ_per_mol": {"ωB97M-V": 31.8, "PBE0-D3(BJ)": 27.8, "r²SCAN-D4": 29.0, "ωB97M(2)": 28.3}, "agreement": "The 4 values agree on its sign. They span 4 kJ/mol, or 13% of ωB97M-V's.", "its_parts_kJ_per_mol": {"ωB97M-V electronic energy": 36.4, "spin–orbit shift": 0.0, "PBE0-D3(BJ) zero-point energy": -1.3, "heating to 298 K": -3.3}, "PBE0-D3(BJ)_entropy_at_298_K_J_per_mol_K": 179, "ωB97M-V_Gibbs_energy_at_1_bar_kJ_per_mol": {"298 K": -22, "500 K": -62, "700 K": -101}, "D3(BJ)_dispersion's_part_of_PBE0's_value_kJ_per_mol": 30.1}, "ceilings_on_the_rate": {"method": "A rough ceiling, as no path was searched: the equilibrium constant, times the rate at which the two products would rejoin if every collision of hard spheres 5 Å across did so, and at most kT/h. A barrier to rejoining, a change of spin or the need to line up makes the real rate lower, perhaps by powers of ten. It's the forward rate alone, in the high-pressure limit, so a small molecule at a reactor's pressure can be far slower, and a surface far faster. The rates aren't checked against measurements, and an error of 10 kJ/mol changes one 8-fold at 300 °C. The methods share their entropies, whose error can be tenfold too, and isn't in the spread.", "200 °C": "In every method it's at the cap that kT/h sets, 10^13.0 per s, so the energies don't limit it.", "300 °C": "In every method it's at the cap that kT/h sets, 10^13.1 per s, so the energies don't limit it.", "400 °C": "In every method it's at the cap that kT/h sets, 10^13.1 per s, so the energies don't limit it."}, "species": [{"species": "[B(OEt)3]2", "name": "triethoxyborane dimer", "formula": "C12H30B2O6", "spin": "singlet", "starts_relaxed": {"by the learned potential": 100, "by DFT, until clearly higher": 3}, "in_PBE0-D3(BJ)": {"bonds_to_the_centre": [{"ligand": "OEt", "count": 6, "distances_Å": {"B–O": 1.364}, "bond_order": 1.07, "relaxed_force_constant_N_per_m": 602, "ligand's_intrinsic_charge_e": -0.22}], "angles_degrees": {"O–B–O": [120]}, "distance_between_the_centres_Å": 3.353, "bond_order_between_the_centres": 0.0, "centre's_charge_e": {"intrinsic": 0.67, "Bader": 2.38}, "dipole_moment_D": 0.11, "highest_filled_level_eV": -7.81, "orbital_gap_eV": 7.64, "zero_point_energy_kJ_per_mol": 1152.3, "entropy_at_298_K_J_per_mol_K": 729, "strongest_harmonic_infrared_bands_[cm⁻¹,km/mol]": [[1101, 234], [1378, 736], [1407, 941], [1465, 971], [3133, 261]], "atoms_Å": "B 0.000 0.000 0.000; C 2.917 1.623 1.443; C 1.529 1.048 1.563; O 1.271 0.214 0.445; H 3.154 2.223 2.325; H 2.990 2.263 0.563; H 3.660 0.828 1.361; H 1.436 0.450 2.475; H 0.782 1.843 1.615; C 0.470 -1.718 -3.171; C 0.854 -1.461 -1.737; O -0.218 -0.810 -1.075; H -0.447 -2.307 -3.227; H 0.314 -0.776 -3.699; H 1.263 -2.270 -3.680; H 1.755 -0.847 -1.679; H 1.065 -2.402 -1.219; C -3.217 1.607 0.543; C -2.384 0.404 0.181; O -1.051 0.610 0.619; H -4.260 1.440 0.264; H -2.858 2.492 0.016; H -3.177 1.796 1.617; H -2.776 -0.497 0.664; H -2.400 0.230 -0.897; B 0.295 2.629 -2.060; C -3.074 2.147 -3.440; C -1.605 1.833 -3.320; O -1.051 2.618 -2.275; H -3.523 1.550 -4.236; H -3.596 1.924 -2.508; H -3.227 3.202 -3.671; H -1.083 2.045 -4.257; H -1.451 0.774 -3.093; C 0.809 4.971 0.721; C -0.036 4.114 -0.185; O 0.817 3.373 -1.044; H 1.416 5.667 0.141; H 1.479 4.356 1.324; H 0.173 5.548 1.396; H -0.649 3.419 0.397; H -0.717 4.729 -0.781; C 3.196 1.176 -3.781; C 2.522 1.900 -2.644; O 1.121 1.908 -2.871; H 4.276 1.154 -3.626; H 2.838 0.148 -3.853; H 2.994 1.674 -4.731; H 2.888 2.927 -2.564; H 2.728 1.405 -1.691"}}, {"species": "B(OEt)3", "name": "triethoxyborane (TEB)", "formula": "C6H15BO3", "spin": "singlet", "starts_relaxed": {"by the learned potential": 48, "by DFT, until clearly higher": 3}, "in_PBE0-D3(BJ)": {"bonds_to_the_centre": [{"ligand": "OEt", "count": 3, "distances_Å": {"B–O": 1.364}, "bond_order": 1.07, "relaxed_force_constant_N_per_m": 605, "ligand's_intrinsic_charge_e": -0.22}], "angles_degrees": {"O–B–O": [120]}, "centre's_charge_e": {"intrinsic": 0.67, "Bader": 2.38}, "dipole_moment_D": 0.3, "highest_filled_level_eV": -8.01, "orbital_gap_eV": 7.88, "zero_point_energy_kJ_per_mol": 575.5, "entropy_at_298_K_J_per_mol_K": 454, "strongest_harmonic_infrared_bands_[cm⁻¹,km/mol]": [[1368, 487], [1401, 212], [1456, 423], [1523, 208], [3055, 185]], "atoms_Å": "B 0.000 0.000 0.000; C -2.081 -1.975 1.423; C -0.705 -2.162 0.828; O 0.072 -0.981 0.944; H -2.635 -1.212 0.875; H -2.646 -2.909 1.373; H -2.010 -1.672 2.469; H -0.780 -2.457 -0.222; H -0.159 -2.943 1.361; C -1.979 1.853 -1.705; C -0.907 0.855 -2.074; O -0.793 -0.166 -1.097; H -1.720 2.368 -0.779; H -2.090 2.601 -2.493; H -2.940 1.353 -1.569; H -1.155 0.355 -3.013; H 0.055 1.359 -2.201; C 0.741 1.960 2.422; C 1.538 1.347 1.294; O 0.732 1.142 0.146; H 0.287 2.900 2.107; H 1.388 2.161 3.279; H -0.050 1.281 2.744; H 1.984 0.402 1.611; H 2.344 2.017 0.987"}}], "notes_on_the_results": {"remarks": ["The lowest dimer found is a loose pair, with no bonded bridge."]}, "run_times": ["search over shapes, conformers and spins, with the learned potential OrbMol-v2, 2 runs (25 to 50 atoms): 128 to 1,230 s each on 4 vCPUs (AMD EPYC).", "PBE0-D3(BJ) relaxations and vibrations, in the DFT code (50 atoms): 392 s on 32 vCPUs (AMD EPYC).", "single points in four functionals, with PBE0's charges and bond orders, in the DFT code (50 atoms): 226 s on 32 vCPUs (AMD EPYC).", "PBE0-D3(BJ) relaxations and vibrations, in the DFT code (25 atoms): 110 s on 8 vCPUs (AMD EPYC).", "single points in four functionals, with PBE0's charges and bond orders, in the DFT code (25 atoms): 94 s on 8 vCPUs (AMD EPYC)."]}